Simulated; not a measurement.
{"material": "amorphous Zr₆₂Nb₂₄Hf₁₄ oxide", "nominal_atomic_percent": {"Hf": 4.49, "Nb": 7.69, "O": 67.95, "Zr": 19.87}, "how_its_cells_were_made": "The learned potential PET-MAD-S 1.6 cooled 6 melts of about 102 atoms (starting temperature 3600 to 4400 K) at 79 to 97 K/ps, with its pressure corrected to DFT's, to 45% of their starting temperature, and then to 300 K in a few ps. VASP, in r²SCAN+rVV10 without spin, then relaxed each glass's atoms and volume at 0 K. Springs kept the hot anions from pairing. So fast a quench leaves more disorder than a real glass has, and the composition may really crystallise or unmix.", "cell": "Number 3 of 6. One cell's values scatter about the glass's.", "atoms_in_the_cell": {"Hf": 4, "Nb": 8, "O": 68, "Zr": 20}, "structure": {"method": "A learned potential's quench, last relaxed in r²SCAN+rVV10 by our DFT code.", "cubic_cell_side_angstrom": 10.727, "positions_angstrom": {"Hf": [[7.8, 3.27, 8.31], [5.57, 0.0, 5.08], [7.77, 3.47, 5.3], [3.12, 8.77, 3.88]], "Nb": [[10.17, 2.12, 10.28], [9.37, 0.56, 5.7], [6.95, 8.19, 0.82], [0.01, 4.73, 6.15], [7.33, 6.06, 2.93], [4.85, 10.2, 8.6], [8.03, 6.86, 8.51], [2.21, 2.92, 1.3]], "O": [[9.35, 7.53, 7.29], [8.4, 1.91, 6.58], [3.64, 3.08, 7.73], [4.16, 3.87, 3.9], [5.11, 8.38, 8.34], [7.68, 6.03, 0.9], [0.35, 1.29, 8.9], [8.87, 9.95, 6.81], [3.57, 9.12, 5.91], [5.34, 9.05, 0.85], [6.67, 4.74, 4.18], [8.42, 1.59, 9.44], [0.76, 5.76, 7.69], [0.97, 2.46, 2.93], [9.56, 3.8, 9.53], [0.53, 9.05, 10.21], [9.22, 5.1, 2.63], [5.52, 5.13, 2.05], [10.72, 9.5, 2.09], [3.16, 1.07, 10.67], [7.87, 2.58, 3.45], [2.11, 3.35, 10.11], [5.96, 2.09, 4.77], [9.1, 1.49, 1.22], [4.16, 5.05, 9.5], [8.3, 6.73, 4.47], [6.05, 8.72, 5.51], [3.25, 0.47, 8.21], [1.63, 3.86, 6.31], [0.87, 1.12, 0.67], [9.66, 8.87, 4.43], [6.83, 6.92, 7.02], [3.4, 7.04, 1.27], [7.63, 8.28, 9.65], [3.76, 1.18, 5.63], [4.0, 6.98, 4.41], [9.74, 6.6, 9.59], [6.19, 7.48, 2.63], [3.3, 9.29, 10.04], [1.74, 10.14, 4.43], [5.72, 6.82, 10.52], [5.55, 0.44, 10.05], [0.01, 6.7, 1.37], [1.32, 9.45, 7.79], [2.56, 9.64, 1.94], [8.88, 4.51, 6.93], [6.11, 2.92, 9.56], [0.22, 6.06, 4.93], [1.61, 7.52, 3.18], [0.39, 0.89, 6.17], [7.13, 3.38, 1.1], [2.2, 4.61, 2.09], [7.64, 10.45, 4.49], [5.82, 1.2, 1.93], [8.51, 8.0, 2.18], [4.3, 3.28, 0.89], [3.04, 1.44, 2.38], [7.39, 5.13, 9.18], [1.81, 6.86, 9.99], [4.63, 10.04, 3.44], [9.95, 0.81, 3.7], [5.79, 0.14, 7.18], [9.84, 3.51, 4.82], [6.37, 3.54, 6.83], [10.67, 3.59, 0.95], [7.65, 10.08, 1.01], [4.16, 5.25, 6.42], [3.11, 7.03, 7.83]], "Zr": [[3.88, 7.29, 9.85], [4.01, 2.57, 9.6], [1.51, 7.99, 1.04], [5.92, 4.8, 10.72], [8.87, 10.05, 2.68], [4.26, 10.71, 1.34], [9.6, 5.34, 0.43], [4.5, 3.18, 5.84], [3.69, 5.69, 2.83], [0.57, 7.68, 8.54], [8.05, 8.37, 5.71], [10.26, 7.2, 3.39], [9.74, 2.99, 2.8], [4.71, 7.29, 6.42], [1.66, 10.63, 9.66], [5.8, 3.07, 2.8], [2.22, 0.01, 6.34], [2.72, 4.98, 7.88], [1.17, 0.42, 2.75], [7.17, 1.42, 0.36]]}}, "density": {"method": "The volume that VASP's r²SCAN+rVV10 gave after the learned potential's quench.", "known_error": "It was 4% from the measured density (root mean square) in 45 oxide glasses and dense films.", "g_per_cm3": 5.88}, "thermal_conductivity": {"method": "Calculated by the harmonic theory of Allen and Feldman, in r²SCAN+rVV10 without spin, by our plane-wave PAW DFT code. That relaxed the cell's atoms again at its volume, to 0.003 eV/Å, and found its force constants by perturbation theory, at 500 eV and Γ. They were interpolated to 4×4×4 wavevectors, with the long-ranged forces of the Born charges. A mode's diffusivity sums its couplings to the others by the heat flux, and we gave that sum's delta function a Gaussian's standard deviation of 1.2 meV, which is four spacings of the lower half of the modes. The modes have Bose–Einstein statistics, and the structure is frozen at every temperature. Anharmonicity, the long free paths of sound waves, any electrons' heat and a film's interfaces are left out.", "known_error": "It usually reads low, and it failed its check on films. For about 55 bulk oxide glasses at room temperature, it gave a median 0.8 of the measured value, and 0.65 to 1.1 for eight in ten. About a quarter of those were measured as diffusivities, which we multiplied by our own heat capacities. For 19 oxide and nitride films the median was 0.8 too, but that range was 0.5 to 1.6, and it predicted the changes between one laboratory's films no better than assuming none. In–Zn and In–Ga–Zn oxides read 0.45 to 0.75, and no oxide of Hf or Zr could be checked. Other temperatures are nearly unchecked, and the cold values can be much lower still, as Si₃N₄'s was at 100 K.", "at_300_k_w_per_m_k": 0.969, "along_x_y_and_z_at_300_k_w_per_m_k": [0.958, 0.955, 0.994], "by_temperature_w_per_m_k": {"100 K": 0.447, "150 K": 0.643, "200 K": 0.79, "250 K": 0.894, "300 K": 0.969, "400 K": 1.06, "500 K": 1.11, "600 K": 1.15}}, "dielectric_response": {"method": "Perturbation theory in r²SCAN+rVV10 by our DFT code, on a shifted 2×2×2 mesh, with the ions' part from the harmonic modes at Γ. One soft mode can dominate that part in a cell.", "known_error": "These weren't themselves checked against measurements. In 356 oxide cells both constants were a median 2% above those of a method in VASP, whose static constant erred by about 25% against measured oxides. That one was 1.6 to 1.8 times too high for five of nine films with much La or Zr, and only 0.4 to 0.6 of the four highest measured constants, those of Nb₂O₅, SrTa₂O₆, LaLuO₃ and a bismuth borate.", "electronic_dielectric_constant": 4.81, "static_dielectric_constant": 24.8, "mean_born_charges_e": {"Hf": 5.23, "Nb": 5.68, "O": -2.53, "Zr": 5.29}}, "run_times": ["r²SCAN+rVV10 relaxation, perturbation theory with a field and Allen–Feldman sums in our DFT code (100 atoms): 627 s on 16 vCPUs (AMD EPYC)."]}